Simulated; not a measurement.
{"formula": "La4FeSb2S10", "space_group": "Pbcm", "property": "relaxed structure and ground state", "method": {"name": "PBE0", "program": "dft", "in_general": "The crystal is relaxed with density functional theory in a plane-wave PAW code, using PBE0, a hybrid functional with a quarter of exact exchange, with spin. DFT starts from a learned potential's guess (PET-MAD or PET-OMat) where that lies near the starting structure, and from the starting structure too where the guess goes far. A few collinear magnetic orders are tried wherever a moment survives, and the relaxation keeps the starting symmetry unless such an order lowers it. All this is at 0 K, for perfectly ordered crystals, without zero-point energy, spin–orbit coupling, a Hubbard U or long-range dispersion forces. Here r²SCAN relaxes each crystal first and searches its magnetic orders. PBE0 then relaxes it again on a coarser k-mesh, and its energy is corrected to the usual mesh by the change that r²SCAN shows between the two. In HSE06, where we tested it, that leaves an error of about 2 meV per atom in an insulator, and up to 20 in a metal. Where both functionals give a crystal no moments and a gap of over 0.15 eV, and r²SCAN shows that the coarser mesh displaces its structure, that is corrected in the same way."}, "structure": {"cell": {"a": 15.049, "b": 7.64, "c": 13.384}, "sites": [["La", "4c", 0.1238, 0.25, 0], ["La", "4c", 0.6261, 0.25, 0], ["La", "4d", 0.1902, 0.6211, 0.25], ["La", "4d", 0.437, 0.3767, 0.25], ["Fe", "4c", 0.3764, 0.25, 0], ["Sb", "4d", 0.0373, 0.9586, 0.25], ["Sb", "4d", 0.2852, 0.0466, 0.25], ["S", "4d", 0.1262, 0.2359, 0.25], ["S", "4d", 0.3734, 0.7617, 0.25], ["S", "8e", 0.0438, 0.5745, 0.1056], ["S", "8e", 0.2095, 0.5848, 0.6058], ["S", "8e", 0.2902, 0.0742, 0.6024], ["S", "8e", 0.4656, 0.0865, 0.1054]], "relaxed_in": "PBE0", "starting_structure": "a measured one from the Crystallography Open Database", "before_relaxation": {"space_group": "Pbcm", "cell": {"a": 15.066, "b": 7.59, "c": 13.341}, "sites": [["La", "4c", 0.1226, 0.25, 0], ["La", "4c", 0.627, 0.25, 0], ["La", "4d", 0.1897, 0.6206, 0.25], ["La", "4d", 0.4372, 0.377, 0.25], ["Fe", "4c", 0.3756, 0.25, 0], ["Sb", "4d", 0.0354, 0.9549, 0.25], ["Sb", "4d", 0.2842, 0.0488, 0.25], ["S", "4d", 0.125, 0.2397, 0.25], ["S", "4d", 0.3734, 0.7597, 0.25], ["S", "8e", 0.0436, 0.5775, 0.1047], ["S", "8e", 0.2082, 0.5843, 0.6052], ["S", "8e", 0.2897, 0.0763, 0.6024], ["S", "8e", 0.4647, 0.0863, 0.1049]]}}, "values": {"volume_Å3_per_atom": 22.63, "density_g_per_cm3": 5.07, "formation_energy_eV_per_atom": -1.643, "band_gap_eV": 2.84, "least_direct_gap_eV": 2.84, "magnetic_order": "antiferromagnetic", "net_spin_moment_μB_per_formula_unit": 0.0, "largest_atomic_spin_moment_μB": 3.36}, "measured": ["Measured at an unlisted temperature: a = 15.066 Å, b = 7.590 Å and c = 13.341 Å (Zhao et al., Inorganic Chemistry, 2009; COD 4303798). The relaxed volume is 0.9% larger. In the measured cell, the relaxed fractional coordinates put every atom within 0.04 Å of its measured place."], "notes_on_the_results": {"notes": ["Relaxed La₄FeSb₂S₁₀: space group Pbcm, 68 atoms in the primitive cell, 22.63 Å³ per atom, 5.07 g/cm³", "Neighbours: La1 and La2 have 10 S at 3.06 to 3.35 Å. La3 has 8 S at 2.90 to 3.10 Å and 3 Sb (1 at 3.46, 1 at 3.55 and 1 at 3.64 Å). La4 has 8 S at 2.91 to 3.09 Å and 1 Sb at 3.40 Å. Fe has 4 S (2 at 2.31 and 2 at 2.32 Å) [FeS₄ tetrahedron]. Sb1 has 6 S (3 at 2.45 to 2.51 and 3 at 2.99 to 3.25 Å) and 1 La at 3.46 Å [2 more S at 3.52 Å]. Sb2 has 4 S (2 at 2.46, 1 at 2.55 and 1 at 2.80 Å) and 1 La at 3.40 Å [SbS₄, all to one side, with angles of 79, 84, 104 and 153°; 2 more S at 3.35 Å]. S1 has 3 Sb (1 at 2.51, 1 at 2.80 and 1 at 2.99 Å) and 3 La (1 at 3.10 and 2 at 3.35 Å). S2 has 1 Sb at 2.55 Å and 5 La at 2.96 to 3.35 Å. S3 has 1 Sb at 2.45 Å and 3 La (1 at 2.95, 1 at 3.10 and 1 at 3.19 Å). S4 has 2 Sb at 2.46 and 3.25 Å and 3 La (1 at 2.98, 1 at 3.12 and 1 at 3.20 Å). S5 and S6 have 1 Fe at 2.31 to 2.32 Å and 4 La at 2.90 to 3.24 Å. The shortest La–Fe distance is 3.60 Å, Sb–Sb 3.79 Å and Fe–Sb 3.94 Å.", "Formation energy: −1.643 eV per atom, from double hcp La (space group P6_3/mmc), ferromagnetic bcc Fe (space group Im-3m), rhombohedral Sb (space group R-3m) and orthorhombic S₈ (space group Fddd).", "Magnetism: antiferromagnetic, with no net moment. Spins are opposed in all of the Fe–Fe pairs at 5.33 Å and in none at 6.69 Å. The spins form alternating (010) layers, 3.8 Å apart. The moments within atomic spheres, whose radii are about 0.4 of each atom's shortest bond and so grow with it, are Fe ±3.36, S5 ±0.03, S6 ±0.03 μB. r²SCAN searched the magnetic orders from six collinear starts, and its best with opposed spins was then relaxed in PBE0, as were parallel spins. In PBE0 it lies 6.3 meV per Fe below them. In r²SCAN itself, the best order with opposed spins lies 8.5 meV per Fe below parallel spins.", "r²SCAN had relaxed the crystal to 22.78 Å³ per atom.", "Band gap (PBE0): 2.84 eV, direct, at Γ. On this structure r²SCAN's gap is 0.45 eV, and direct."]}, "run_times": {"this_calculation": ["The learned potential PET-OMat, first guess at the structure, which DFT may not use (68 atoms): 11 s on 4 vCPUs (AMD EPYC).", "r²SCAN single point, 12 runs (68 atoms): from 24 s (8 k-points, light settings) to 12 min (45 k-points, spin-polarised) on 16 vCPUs, summing to 39 min.", "r²SCAN single point, 2 runs (68 atoms, 2 k-points, spin-polarised): 53 to 60 s each on 4 vCPUs (AMD EPYC).", "r²SCAN relaxation (68 atoms, 45 k-points, spin-polarised, 9 steps): 7.6 min on 16 vCPUs (Intel Xeon).", "PBE0 single point, 3 runs (68 atoms, spin-polarised): from 2.5 min (2 k-points) to 5.7 min (4 k-points) on 32 vCPUs, summing to 12 min.", "PBEsol+U single point, 4 runs (68 atoms, 2 k-points, spin-polarised): 43 to 56 s each on 4 vCPUs (AMD EPYC), summing to 3.4 min.", "PBEsol+U search for the lowest filling of the orbitals, 2 runs (68 atoms, 2 k-points, spin-polarised, light settings): 2.6 to 13 min each on 16 vCPUs (AMD EPYC).", "PBE0 single point, 2 runs (68 atoms, 2 k-points, spin-polarised): 23 to 29 min each on 32 vCPUs (AMD EPYC).", "PBE0 relaxation, 2 runs (68 atoms, 2 k-points, spin-polarised, 7 steps): 4.5 to 14 min each on 32 vCPUs (AMD EPYC).", "r²SCAN single point with band energies, 2 runs (68 atoms, 45 k-points, spin-polarised): 3.4 min (bands at 4 k-points) and 20 min (bands at 40 k-points) on 16 vCPUs.", "Together these used 66 vCPU-hours."]}}